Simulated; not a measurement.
{"formula": "BaCuRuF7", "space_group": "Cc", "property": "magnetic ordering temperature, exchange couplings and magnons", "method": {"name": "r²SCAN fit to collinear orders' energies, with a classical Monte Carlo", "program": "The DFT code and UppASD 6.0.2", "known_error": "Our tests had too few crystals with such spins to give its error."}, "notes": ["The couplings are from the energies of collinear orders, with the relaxed crystal held. 26 runs were made, in cells of up to 40 atoms. The k-meshes have 36 to 75 points.", "The Curie–Weiss temperature is much rougher than an ordering temperature, and can have the wrong sign where couplings compete.", "With the same couplings, quantum spins S would have mean-field and Curie–Weiss temperatures (S + 1)/S times as large as these classical ones.", "The remaining notes are on the crystal's structure and ground state.", "r²SCAN can choose the wrong magnetic order, or give one to a crystal that really has none."], "caution": "Some of these results are doubtful; see the notes after them.", "structure": {"cell": {"a": 10.822, "b": 10.066, "c": 5.642, "beta": 119.44}, "sites": [["Ba", "4a", 0, 0.1818, 0], ["Cu", "4a", 0.1906, 0.404, 0.6244], ["Ru", "4a", 0.3185, 0.1151, 0.8638], ["F", "4a", 0.0132, 0.3105, 0.5169], ["F", "4a", 0.1248, 0.4253, 0.2386], ["F", "4a", 0.1286, 0.0493, 0.7466], ["F", "4a", 0.2608, 0.2852, 0.9731], ["F", "4a", 0.265, 0.1936, 0.5095], ["F", "4a", 0.3749, 0.457, 0.7252], ["F", "4a", 0.3749, 0.0554, 0.2415]], "relaxed_in": "r²SCAN", "starting_structure": "a calculated one from the Open Quantum Materials Database"}, "values": {"curie_temperature_K": null}, "ground_state": {"method": "r²SCAN", "program": "dft", "energy_above_hull_meV_per_atom": 39, "magnetic_order": "ferromagnetic"}, "notes_on_the_results": {"notes": ["This fit gave KCuF₃ five times its measured temperature, so with spins on Cu none of the figures below is given as a value.", "They are fitted to E = −Σ J e·e over pairs of unit vectors, so a positive J favours parallel spins. There are 16 couplings, out to 6.2 Å, which take in those of longer bonds. Of the couplings, 5 are too small to tell from none, and taken as none. The fit misses the energies by 0.02 meV per spin, where those energies span 13 meV per spin. The spins are Cu 1.0 and Ru 1.0 μB, by the orders' net moments.", "The chief couplings in meV, each with the first atom's number of such neighbours: Cu–Ru +2.9 (1 at 3.22 Å), +8.0 (1 at 3.55 Å), −0.7 (1 at 4.71 Å), −0.04 (1 at 5.28 Å), +0.07 (1 at 5.43 Å), −0.09 (1 at 5.98 Å), −0.09 (1 at 6.22 Å); Cu–Cu +1.6 (2 at 3.42 Å), +0.13 (2 at 5.64 Å); Ru–Ru +1.1 (2 at 3.65 Å), −0.25 (2 at 5.44 Å).", "All of one atom's couplings add up to: Cu +13.5, Ru +11.7 meV.", "In the model this order is stable against every small turn, so no spiral, canting or other order lies lower.", "In a classical Monte Carlo (UppASD) it orders at 18 K, against 49 K in mean field. The Curie–Weiss temperature is +49 K for these classical spins.", "Magnons, by UppASD's linear spin-wave theory without anisotropy: their band is 54 meV wide, and the stiffness D of ħω = Dq² is 24 meV Å², the geometric mean of three principal values that run from 12 to 38. That is an exchange stiffness A of 0.14 pJ/m.", "The remaining notes are on the crystal's structure and ground state.", "Without a U, the gap in r²SCAN of a compound with moments on an open d shell can be several times too narrow.", "The ground state leaves out spin–orbit coupling, which is strong on Ru, and can change or remove the moments, and with them the order and any gap."]}, "run_times": {"this_property": ["r²SCAN single point, 26 runs (spin-polarised): from 23 s (20 atoms, 75 k-points) to 82 s (40 atoms, 45 k-points) on 16 vCPUs (AMD EPYC), summing to 20 min.", "UppASD, classical Heisenberg Monte Carlo temperature scan with the model's ground state and spin waves (4 spins and 22 couplings per cell, supercells of some thousands of spins): 16 s on 16 vCPUs (AMD EPYC).", "Together these used 5.5 vCPU-hours."]}}